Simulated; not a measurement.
{"material": "perovskite SrTiO₃ with 1 Hf for Ti in 4 formula units, as a (001) film at −3% biaxial strain", "wanted": "its permittivity, soft modes and gap, as a capacitor's dielectric", "series": ["perovskite SrTiO₃ with 1 M for Ti in 4 formula units, as a (001) film at −3% biaxial strain: M changes", "perovskite SrTiO₃ with 1 Hf for Ti in 4 formula units, as a (001) film under biaxial strain: the strain changes"], "method": "Plane-wave PAW DFT in VASP 6.6.1 (a patched build, r10), at 0 K and without spin, in a neutral periodic cell, Sr₄Ti₃HfO₁₂. It has a cutoff of 600 eV, mostly the GW potentials, a correction for Pulay stress, and 16 k-points, moved a quarter of a step off Γ. The learned potential PET-MAD searched for distortions from 33 shaken starts, and PBEsol relaxed its lowest minimum. Each functional relaxed the atoms and the lattice itself, and went on downhill wherever a vibration at Γ was unstable, alone or with a strain, whose stiffness was taken from the learned potential. So only distortions with this cell's period were tried. The film is a bulk cell with no surfaces, which can stretch and shear out of its plane. Its strain is counted from the stress-free cell's lattice in the same functional, made cubic at its own volume, and is positive in tension. Force constants are by central differences: along all 57 directions in PBEsol, and along the soft and polar ones (13 in r²SCAN+rVV10 and 13 in the LDA) in the others, with PBEsol's between the rest. Optical permittivities and Born charges are by perturbation theory, which VASP doesn't have for meta-GGAs. So each permittivity that is labelled r²SCAN+rVV10 has that functional's structure and forces, but PBEsol's optical part and Born charges on that structure. For fields of 1 MV/cm, the atoms are relaxed at fixed strain under the field's forces on their zero-field Born charges, with the symmetry that the field leaves. Gaps are on a finer mesh through Γ. A hybrid's is for the r²SCAN+rVV10 structure, as PBEsol's gap there plus the hybrid's change from it on a coarse mesh. The dielectric-dependent hybrid is PBE0 with its share of exact exchange set to 1 over PBEsol's mean optical permittivity there.", "definitions": "Permittivities are relative and at fixed strain, for one domain with classical ions at 0 K, and have no part from moving walls, hopping defects or carriers. a, b and c are the conventional axes of the ideal perovskite structure, as this cell deforms them. Where it shears them, values along a, b and c are along the three perpendicular directions that lie nearest to them. A mean is a third of the trace. A numerical range is for every force constant being 0.1 eV/Å² stiffer or softer, and a permittivity is given as over a value where a direction that carries a dipole is too flat to resolve. The permittivity between two fields is the change in electric displacement over the change in field, each applied to the relaxed cell. An axis's soft mode is the lowest transverse vibration that gives at least a tenth of the ions' permittivity along it, or else the one that gives most. Where several give about a tenth, a slight change in the forces can change which that is. Even with no strain, a film's plane can split equal vibrations, and so their share. A negative frequency is an imaginary one. A polar distortion is one that allows a polarisation which the ions on their ideal sites wouldn't, and may be only a dopant's off-centring. Shifts are from the nearest ideal sites, less the anions' mean shift. Their polarisation has no part from the electrons, and includes that of the atoms that move around a dopant or vacancy, which isn't ferroelectricity. Space groups hold within 0.012 Å, and coordinations are Hoppe's effective ones. A cell's framework is the bonds of the cations on Ti's sites, up to 1.3 times each one's mean length. The cell counts as its phase while it keeps most of the ideal framework's bonds, gains few others, and keeps roughly its shape, so it may be tilted, distorted, or rebuilt around a dopant.", "known_errors": ["Against measurements, where the first method is judged by marks that were set beforehand. In these checks alone, a cell with any polar distortion counts as having a 1/ε of 0, since none of the measured crystals is ferroelectric.", "1/ε of titanates and KTaO₃ at room temperature, in r²SCAN+rVV10, PBEsol and the LDA: 5 values are off by a mean 46%, 61% and 32%, or with signs −43%, −61% and −12% (mark 20%). That misses. Scored again afterwards, with each polar cell's own permittivity: 5 values are off by a mean 36%, 42% and 32%, or with signs −33%, −41% and −12%.", "1/ε of rutile, titanates and BaZrO₃ under 50 K, in r²SCAN+rVV10, PBEsol and the LDA: 6 values are off by a mean 32%, 49% and 31%, or with signs −27%, −49% and −2.7% (mark 20%). That misses.", "1/ε between undoped oxides or their axes, in r²SCAN+rVV10, PBEsol and the LDA: 20 changes are off by 23%, 24% and 26% of their mean size (mark 50%); the sign is right in 20, 20 and 20 of 20 (mark 80%). That passes. Scored again afterwards, with each polar cell's own permittivity: 20 changes are off by 24%, 26% and 26% of their mean size; the sign is right in 20, 19 and 20 of 20.", "1/ε with doping or alloying, in rutile, perovskites and MgO, where Al in rutile has only a sign, in r²SCAN+rVV10, PBEsol and the LDA: 7 changes are off by 132%, 122% and 136% of their mean size (mark 50%); the sign is right in 8, 5 and 7 of 10 (mark 80%). That misses. Scored again afterwards, with each polar cell's own permittivity: 7 changes are off by 62%, 72% and 63% of their mean size; the sign is right in 8, 6 and 7 of 10.", "Whether a crystal, alloy or strained film is ferroelectric when cold, in r²SCAN+rVV10, PBEsol and the LDA: it's right in 17, 15 and 17 of 19 (mark 80%). That passes.", "Anatase's soft mode under strain, with no measurement on strained rutile, in r²SCAN+rVV10, PBEsol and the LDA: 3 changes are off by 113%, 121% and 62% of their mean size (mark 50%); the sign is right in 3, 3 and 3 of 3 (mark 100%). That misses.", "SrTiO₃'s permittivity between ±1 MV/cm at room temperature, from a fit that is probably extrapolated, and which of two directions in rutile a field lowers more, in r²SCAN+rVV10, PBEsol and the LDA: 1 value is off by 39%, 54% and 17%, or with signs 39%, 54% and 17% (mark 30%); the sign is right in 1, 1 and 1 of 1 (mark 100%). That misses.", "Undoped oxides' soft modes at room temperature, in r²SCAN+rVV10, PBEsol and the LDA: 11 values are off by a mean 17%, 27% and 15%, or with signs −14%, −27% and −9% (mark 15%). That misses.", "Lattice constants from rutile to RuO₂, IrO₂ and SnO₂, in r²SCAN+rVV10, PBEsol and the LDA: 6 changes are off by 10%, 17% and 16% of their mean size (mark 20%); the sign is right in 6, 6 and 6 of 6 (mark 100%). That passes.", "Undoped oxides' lattice constants at room temperature, in r²SCAN+rVV10, PBEsol and the LDA: 12 values are off by a mean 0.2%, 0.3% and 1.2%, or with signs −0.2%, −0.3% and −1.2% (mark 0.5%). That passes.", "Undoped oxides' optical permittivity, which for the first method is PBEsol's on its structure, in r²SCAN+rVV10, PBEsol and the LDA: 7 values are off by a mean 15%, 16% and 15%, or with signs 15%, 16% and 15% (mark 10%). That misses.", "Undoped oxides' gaps, mostly optical ones, in HSE06, the dielectric-dependent hybrid, r²SCAN+rVV10, PBEsol and the LDA: 18 values are off by a mean 8%, 6%, 29%, 42% and 40%, or with signs −2.6%, 3.0%, −29%, −42% and −40% (mark 10%); 11 changes are off by 38%, 20%, 38%, 48% and 43% of their mean size (mark 50%); the sign is right in 10, 11, 10, 9 and 10 of 11 (mark 80%). That passes.", "Undoped SrTiO₃ is slightly ferroelectric here in r²SCAN+rVV10 and PBEsol, but not in the LDA, so a change that undoes this can raise its permittivity. The real crystal isn't polar even when cold, because of its ions' quantum motion, which is left out here.", "A ferroelectric cell's permittivity is that of one frozen domain. So a dopant or strain that makes it more polar can lower it here, and yet raise it at room temperature, by bringing the Curie point nearer. No such permittivity has a check against measurements.", "A finer k-mesh moved a soft mode's force constant by up to 0.1 eV/Å² in rutile, anatase and SrTiO₃, which is about 3% of a permittivity of 100, and 30% of one of 1,000. Equivalent axes can differ by as much. Four cases were repeated whole on finer meshes, which moved their gaps by under 1%.", "In the first 63 repeats in Quantum ESPRESSO, with other potentials, PBEsol's 1/ε differed by a median 3%. Soft crystals differed more: KTaO₃'s permittivity was about 330 here and 2,500 there, and BaO's 109 and 75.", "A doped cell is one arrangement, and not an average over them. So the arrangement, and the cell's shape, can decide the sign of a change, and of a trend with the share.", "The learned potential slightly favours polar forms. Of the first 135 cells that were searched again from another seed, two ended lower, by 1 and 4 meV per formula unit. "], "doubts": ["Some of these results are doubtful; see the notes after them."], "static_permittivity_normal_to_the_film": {"r²SCAN+rVV10": 39.4, "PBEsol": 41.1, "LDA": 39.7}, "static_permittivity_along_a_b_c": {"r²SCAN+rVV10": [61.4, 61.4, 39.4], "PBEsol": [73.2, 73.2, 41.1], "LDA": [58.0, 58.0, 39.7]}, "mean_static_permittivity": {"r²SCAN+rVV10": 54.1, "PBEsol": 62.5, "LDA": 51.9}, "optical_permittivity_along_a_b_c": {"PBEsol on the r²SCAN+rVV10 structure": [5.68, 5.68, 5.31], "PBEsol": [5.67, 5.67, 5.31], "LDA": [5.72, 5.72, 5.39]}, "normal to the film": {"static_permittivity's_numerical_range": {"r²SCAN+rVV10": [38.7, 40.2], "PBEsol": [40.3, 42.0], "LDA": [39.0, 40.4]}, "permittivity_between_fields_of_±1_MV_per_cm": {"r²SCAN+rVV10": 39.4, "PBEsol": 41.1, "LDA": 39.8}, "polarisation_gained_in_each_field_uC_per_cm2": {"r²SCAN+rVV10": [3.27, 3.53], "PBEsol": [3.41, 3.69], "LDA": [3.29, 3.58]}, "energy_stored_in_each_field_J_per_cm3": {"r²SCAN+rVV10": [1.59, 1.8], "PBEsol": [1.68, 1.86], "LDA": [1.61, 1.8]}}, "soft_mode_along_a_b_c_per_cm": {"r²SCAN+rVV10": [140, 140, 140], "PBEsol": [131, 131, 128], "LDA": [139, 139, 136]}, "its_share_of_the_ions'_permittivity": {"r²SCAN+rVV10": [0.16, 0.16, 0.18], "PBEsol": [0.24, 0.24, 0.11], "LDA": [0.14, 0.14, 0.11]}, "the_cell's_lowest_and_highest_optical_vibration_per_cm": {"PBEsol": [92, 854]}, "gap_eV": {"r²SCAN+rVV10": 2.61, "PBEsol": 2.24, "LDA": 2.2, "HSE06": 3.76, "dielectric-dependent hybrid": 3.86}, "dielectric-dependent_hybrid's_share_of_exact_exchange": 0.18, "space_group": {"r²SCAN+rVV10": "P4, with a polar distortion", "PBEsol": "P4, with a polar distortion", "LDA": "P4, with a polar distortion"}, "a_b_c_A": {"r²SCAN+rVV10": [3.827, 3.827, 4.072], "PBEsol": [3.823, 3.823, 4.068], "LDA": [3.786, 3.786, 4.03]}, "angles_deg": {"r²SCAN+rVV10": [90.0, 90.0, 90.0], "PBEsol": [90.0, 90.0, 90.0], "LDA": [90.0, 90.0, 90.0]}, "volume_per_formula_unit_A3": {"r²SCAN+rVV10": 59.64, "PBEsol": 59.47, "LDA": 57.76}, "mean_polar_shift_of_Ti_along_a_b_c_A": {"r²SCAN+rVV10": [0.0, 0.0, 0.115], "PBEsol": [0.0, 0.0, 0.119], "LDA": [0.0, 0.0, 0.106]}, "polarisation_of_the_ions'_shifts_by_formal_charges_uC_per_cm2": {"r²SCAN+rVV10": 13.1, "PBEsol": 13.7, "LDA": 12.2}, "mean_angle_at_the_anions_that_join_octahedra_deg": {"r²SCAN+rVV10": 166.8, "PBEsol": 166.0, "LDA": 165.3}, "as_a_film": {"normal_along_a_b_c": [0.0, 0.0, 1.0], "mean_stress_in_the_plane_GPa": {"r²SCAN+rVV10": -8.5, "PBEsol": -7.6, "LDA": -8.5}, "energy_over_the_stress-free_cell_meV_per_formula_unit": {"r²SCAN+rVV10": 77.0, "PBEsol": 67.1, "LDA": 72.1}}, "what_explains_them_in_r²SCAN+rVV10": {"by_element": {"Sr": {"mean_bond_A": 2.686, "shortest_bond_A": 2.525, "coordination": 10.2, "largest_shift_A": 0.12, "mean_PBEsol_born_charge_along_a_b_c_e": [2.47, 2.47, 2.67]}, "Hf": {"mean_bond_A": 2.044, "shortest_bond_A": 2.026, "coordination": 5.9, "largest_shift_A": 0.04, "mean_PBEsol_born_charge_along_a_b_c_e": [6.4, 6.4, 6.13]}, "Ti": {"mean_bond_A": 1.926, "shortest_bond_A": 1.846, "coordination": 5.6, "largest_shift_A": 0.17, "mean_PBEsol_born_charge_along_a_b_c_e": [6.94, 6.94, 5.62]}, "O": {"largest_shift_A": 0.45, "mean_PBEsol_born_charge_along_a_b_c_e": [-3.09, -3.09, -2.81]}}, "framework's_bonds": {"ideal": 24, "lost": 0, "new": 0}, "valence_edge": {"over_the_mean_potential_at_the_oxygen_cores_eV": 121.99, "elements'_shares": {"O": 0.96}}, "conduction_edge": {"over_the_mean_potential_at_the_oxygen_cores_eV": 124.6, "elements'_shares": {"Ti": 0.96}}}, "changes": {"from": "perovskite SrTiO₃ with 1 Hf for Ti in 4 formula units, as a (001) film at 0% biaxial strain", "1000 over the static permittivity normal to the film": {"r²SCAN+rVV10": 6.0, "PBEsol": 4.9, "LDA": 9.4, "methods_agree_on_the_sign": "yes"}, "1000 over the mean static permittivity": {"r²SCAN+rVV10": 6.7, "PBEsol": 2.6, "LDA": 10.6, "methods_agree_on_the_sign": "yes"}, "the permittivity between fields of ±1 MV/cm normal to the film": {"r²SCAN+rVV10": -17.8, "PBEsol": -13.1, "LDA": -151.2, "methods_agree_on_the_sign": "yes"}, "the gap, in eV": {"r²SCAN+rVV10": -0.04, "PBEsol": -0.11, "LDA": 0.01, "HSE06": -0.03, "dielectric-dependent hybrid": -0.04, "methods_agree_on_the_sign": "too close to tell"}}, "r²SCAN+rVV10_structure": {"cell_A": [[3.827, 3.827, 0.0], [3.827, -3.827, 0.0], [0.0, 0.0, -8.144]], "fractional_positions": {"Sr": "0.0000 0.0000 0.4888; 0.0000 0.0000 0.0053; 0.5000 0.5000 0.4888; 0.5000 0.5000 0.0053", "Hf": "0.0000 0.5000 0.7492", "Ti": "0.0000 0.5000 0.2491; 0.5000 0.0000 0.7331; 0.5000 0.0000 0.2364", "O": "0.0000 0.5000 0.4953; 0.0000 0.5000 0.0087; 0.2007 0.1840 0.7535; 0.5000 0.0000 0.5034; 0.2763 0.2763 0.2531; 0.5000 0.0000 0.0098; 0.3160 0.7007 0.7535; 0.2237 0.7763 0.2531; 0.6840 0.2993 0.7535; 0.7993 0.8160 0.7535; 0.7763 0.2237 0.2531; 0.7237 0.7237 0.2531"}}, "notes_on_the_results": {"doubts": ["The dopants have one of several orientations to the film, the same at every strain. In the stress-free cell, PBEsol's permittivity is 52.7 normal to this plane, and 52.7 to 120 over the planes that are equivalent without dopants or distortions.", "In r²SCAN+rVV10, PBEsol and the LDA the cell is polar, so its permittivity may be a frozen ferroelectric's, and far from that at room temperature."]}, "run_times": ["a search with the learned potential PET-MAD, 2 runs (20 atoms): 65 to 71 s each on 16 vCPUs (AMD EPYC, Intel Xeon).", "PBEsol relaxation in VASP, 5 runs (20 atoms): 181 to 389 s each on 16 vCPUs (AMD EPYC, Intel Xeon).", "PBEsol forces on displaced atoms in VASP, 9 runs (20 atoms): 642 to 1,220 s each on 16 vCPUs (AMD EPYC, Intel Xeon).", "r²SCAN+rVV10 relaxation in VASP, 3 runs (20 atoms): 624 to 1,263 s each on 16 vCPUs (AMD EPYC).", "PBEsol permittivity and Born charges by perturbation theory in VASP, 3 runs (20 atoms): 616 to 746 s each on 16 vCPUs (AMD EPYC).", "r²SCAN+rVV10 forces on displaced atoms in VASP, 12 runs (20 atoms): 567 to 1,258 s each on 16 vCPUs (AMD EPYC).", "r²SCAN+rVV10 relaxation under constant forces in VASP, 2 runs (20 atoms): 861 to 965 s each on 16 vCPUs (AMD EPYC).", "r²SCAN+rVV10 levels on a fine mesh in VASP (20 atoms): 277 s on 16 vCPUs (AMD EPYC).", "PBEsol relaxation under constant forces in VASP, 2 runs (20 atoms): 124 to 181 s each on 16 vCPUs (AMD EPYC, Intel Xeon).", "PBEsol levels on a fine mesh in VASP, 3 runs (20 atoms): 217 to 279 s each on 16 vCPUs (AMD EPYC).", "LDA relaxation in VASP, 2 runs (20 atoms): 279 to 380 s each on 16 vCPUs (AMD EPYC).", "LDA forces on displaced atoms in VASP, 5 runs (20 atoms): 184 to 672 s each on 16 vCPUs (AMD EPYC, Intel Xeon).", "LDA permittivity and Born charges by perturbation theory in VASP (20 atoms): 526 s on 16 vCPUs (AMD EPYC).", "LDA relaxation under constant forces in VASP, 2 runs (20 atoms): 159 to 172 s each on 16 vCPUs (AMD EPYC).", "LDA levels on a fine mesh in VASP (20 atoms): 190 s on 16 vCPUs (AMD EPYC).", "HSE06 single point in VASP, 2 runs (20 atoms): 544 to 654 s each on 32 vCPUs (AMD EPYC).", "dielectric-dependent hybrid single point in VASP (20 atoms): 615 s on 32 vCPUs (AMD EPYC)."]}